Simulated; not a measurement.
{"formula": "RbKPbO3", "space_group": "C2/c", "property": "band gap", "method": {"name": "HSE06, without phonons or spin–orbit coupling, but for the values that name the coupling", "program": "dft", "known_error": "In our tests on 150 semiconductors to which it gave 1 to 4 eV, HSE06 missed the measured gap by 0.3 eV on average, and was up to about 1 eV too narrow in ionic ones."}, "notes": ["The change that spin–orbit coupling makes to the gap is from HSE06 made self-consistent with it.", "Coordinates of k are in the reciprocal axes of the conventional cell."], "values": {"band_gap_eV": 2.89, "gap_type": "direct", "valence_top_at": "Γ", "conduction_bottom_at": "Γ", "least_direct_gap_eV": 2.89, "band_gap_with_spin_orbit_eV": 2.91, "least_direct_gap_with_spin_orbit_eV": 2.91}, "structure": {"cell": {"a": 6.385, "b": 12.676, "c": 5.994, "beta": 102.37}, "sites": [["Rb", "4e", 0, 0.2499, 0.25], ["K", "4e", 0, 0.5838, 0.25], ["Pb", "4e", 0, 0.9433, 0.25], ["O", "4e", 0, 0.7829, 0.25], ["O", "8f", 0.2061, 0.0421, 0.4908]], "relaxed_in": "r²SCAN", "starting_structure": "a calculated one from the Alexandria database"}, "ground_state": {"method": "r²SCAN", "program": "dft", "energy_above_hull_meV_per_atom": 10, "band_gap_eV": 1.85, "band_gap_with_spin_orbit_eV": 1.87, "magnetic_order": "none"}, "notes_on_the_results": {"notes": ["The valence bands are as high at a point near k = (0, 0.34, 0), to within 0.01 eV."]}, "run_times": {"this_property": ["HSE06 single point with band energies, 2 runs (12 atoms): 9 s (3×3×3 k-mesh, bands at 1 k-point) and 10 s (45 k-points, bands at 6 k-points) on 16 vCPUs.", "HSE06+SOC single point with band energies (12 atoms, 3×3×3 k-mesh, bands at 1 k-point): 77 s on 16 vCPUs (Intel Xeon).", "Together these used 26 vCPU-minutes."]}}